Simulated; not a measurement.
{"material": "amorphous Si₅₉B₃₂Al₉ oxynitride with 6% N", "family": "silicate glasses and oxynitrides", "design": {"base": "Si", "second": "B", "second_percent": 32, "third": "Al", "third_percent": 9, "fourth": null, "fourth_percent": 0, "nitrogen": 6}, "nominal_atomic_percent": {"Al": 3.28, "B": 11.67, "N": 3.81, "O": 59.73, "Si": 21.51}, "method": "One cell of this glass, which learned potentials quenched from the melt and DFT then relaxed. One cell's values scatter about the glass's. Springs kept the hot anions from pairing. So fast a quench leaves more disorder than a real glass has, and the composition may really crystallise or unmix. VASP then calculated the cells in r²SCAN+rVV10 at one k-point, without spin. A cell counts as relaxed if no force is over 0.15 eV/Å. A learned potential proposes how the ions follow a strain or a field, and directions in which it slides are pinned. That can leave one cell's modulus a fifth too high. The moduli are Voigt's averages, an upper bound. Neighbours are counted within 1.32 times the cation's usual distance to its three nearest anions, and their means are over the cations. The mean bond length averages each kind of bond's median. The formation energy is from the elements' crystals and molecules, whose runs had their own cutoff and k-meshes, with no correction. The electrons' responses are plain r²SCAN's. The spectrum is of independent electrons on a finer mesh, with the empty bands raised by HSE06's shift. Tauc's line is fitted where α is 30,000 to 200,000 per cm, and no gap is given where it ends well below the cells' lowest transitions. The index is at 633 nm, from ε∞ in a finite field, with that spectrum's dispersion.", "check_against_measurements": {"summary": "Against measurements on dense films and bulk glasses of oxides and oxynitrides, this method's mean error, and its root-mean-square error in a change, were: density 1% low and 5% (45 cases); Young's modulus 18% low and 21% (29 cases); index 1% high and 3% (34 cases); dielectric constant κ 3% low and 37% (76 cases); Tauc gap 13% low and 23% (31 cases, and 1 with no value). Over amorphous materials of all sorts, they were 1% high and 2% for 50 bond lengths, and 1% high and 13% for 53 coordination numbers. No formation energy or thermal conductivity was compared.", "properties": {"density": {"bar": "met", "least_change_taken_as_resolved": "12%"}, "Young's modulus": {"bar": "missed, with an error in a change of 21% (23% among films), against a bar of 11% and 64% for predicting no change", "least_change_taken_as_resolved": "26%"}, "refractive index": {"bar": "missed, with an error in a change of 4.1% among films, against a bar of 3.5% and 19% for predicting no change", "least_change_taken_as_resolved": "7%"}, "dielectric constant κ": {"bar": "missed, with an error in a change of 37% (45% among films), against a bar of 15% and 90% for predicting no change", "least_change_taken_as_resolved": "57%"}, "Tauc gap": {"bar": "missed, with an error in a change of 23%, against a bar of 9% and 39% for predicting no change", "least_change_taken_as_resolved": "26%"}, "mean bond length": {"bar": "missed, with an error in a change of 2.7% among films, against a bar of 2% and 22% for predicting no change", "least_change_taken_as_resolved": "4%"}, "mean coordination number": {"bar": "missed, with an error in a change of 13% (15% among films), against a bar of 10% and 69% for predicting no change", "least_change_taken_as_resolved": "17%"}}}, "caution": "Some of these results are doubtful; see the notes after them.", "atoms_in_the_cell": {"Al": 4, "B": 12, "N": 4, "O": 60, "Si": 21}, "density_g_per_cm3": 2.152, "youngs_modulus_gpa": 58.602, "mean_coordination": 3.676, "mean_bond_length_angstrom": 1.572, "formation_energy_ev_per_atom": -2.704, "static_dielectric_constant": 4.006, "refractive_index": 1.495, "tauc_gap_ev": 6.391, "bulk_modulus_gpa": 34.773, "shear_modulus_gpa": 24.034, "electronic_dielectric_constant": 2.208, "hse06_gap_between_levels_at_gamma_ev": 5.378, "failures": [], "structure_from_the_learned_potential": {"cubic_cell_side_angstrom": 11.309, "positions_angstrom": {"Al": [[3.452, 6.569, 10.119], [5.179, 7.605, 3.985], [6.461, 10.805, 9.446], [9.425, 1.673, 1.696]], "B": [[4.827, 5.315, 6.156], [9.406, 8.767, 4.916], [10.239, 1.567, 7.67], [0.247, 2.93, 9.464], [4.835, 10.691, 11.162], [5.517, 5.47, 8.466], [2.652, 0.219, 3.677], [1.308, 4.49, 10.046], [0.247, 9.176, 0.615], [9.904, 3.743, 3.616], [2.54, 2.277, 10.772], [1.117, 11.277, 5.693]], "N": [[11.208, 4.335, 9.656], [1.588, 3.017, 10.03], [8.935, 9.631, 3.854], [6.738, 4.72, 8.525]], "O": [[6.895, 10.945, 5.266], [3.329, 7.778, 8.88], [8.584, 9.866, 1.182], [4.821, 11.227, 9.937], [2.131, 1.163, 0.178], [10.979, 9.181, 1.873], [5.189, 6.067, 7.197], [2.995, 6.279, 2.717], [8.597, 4.864, 10.484], [2.477, 8.6, 6.51], [2.207, 10.699, 4.89], [11.05, 8.389, 10.936], [6.156, 10.183, 0.136], [8.194, 5.85, 6.216], [9.419, 4.931, 4.086], [7.738, 2.465, 9.73], [7.664, 1.019, 0.951], [6.619, 10.588, 2.736], [9.623, 0.35, 7.564], [3.481, 3.768, 3.689], [2.022, 5.567, 10.265], [1.767, 5.505, 4.751], [0.793, 7.984, 8.425], [3.59, 1.15, 3.87], [4.76, 5.586, 9.535], [3.832, 2.741, 10.853], [4.805, 3.947, 6.227], [9.25, 4.404, 8.02], [9.628, 7.46, 4.643], [6.261, 3.792, 11.243], [4.419, 10.435, 6.202], [10.891, 5.782, 6.173], [11.05, 3.21, 4.21], [1.33, 9.968, 0.342], [1.007, 1.27, 5.398], [2.045, 6.078, 7.24], [2.068, 11.17, 2.543], [0.429, 10.519, 6.558], [4.9, 2.456, 1.864], [7.384, 3.365, 6.27], [10.204, 2.334, 6.538], [10.139, 9.438, 8.683], [1.153, 3.675, 6.455], [5.428, 6.944, 2.421], [10.084, 0.306, 2.483], [5.63, 1.405, 6.718], [6.575, 8.468, 4.484], [9.794, 1.76, 11.298], [3.777, 7.326, 0.331], [4.448, 5.964, 4.92], [6.475, 10.406, 7.803], [3.879, 10.58, 0.788], [8.042, 11.268, 9.934], [3.846, 8.698, 4.249], [4.273, 4.873, 1.095], [5.761, 2.509, 4.324], [9.526, 9.244, 6.196], [10.953, 1.902, 8.784], [9.325, 3.119, 2.588], [9.932, 6.767, 9.238]], "Si": [[9.776, 5.158, 9.379], [9.537, 5.996, 5.295], [7.863, 4.602, 7.226], [4.821, 3.478, 0.571], [4.441, 2.488, 3.401], [9.707, 10.052, 2.378], [7.231, 10.723, 1.253], [10.239, 10.204, 7.27], [3.335, 9.488, 5.511], [2.211, 7.623, 7.787], [4.172, 6.423, 1.567], [0.183, 2.661, 5.644], [3.137, 5.318, 3.975], [5.92, 2.776, 5.918], [7.235, 9.878, 4.093], [2.338, 11.075, 0.922], [7.286, 4.015, 10.023], [5.872, 11.104, 6.508], [1.112, 5.283, 6.206], [10.816, 8.119, 9.358], [8.392, 1.323, 10.664]]}}, "structure_relaxed_by_dft": {"cubic_cell_side_angstrom": 11.247, "positions_angstrom": {"Al": [[3.435, 6.571, 10.091], [5.195, 7.565, 3.988], [6.411, 10.688, 9.418], [9.389, 1.658, 1.657]], "B": [[4.801, 5.307, 6.144], [9.345, 8.723, 4.919], [10.148, 1.596, 7.576], [0.27, 2.943, 9.355], [4.784, 10.618, 11.115], [5.495, 5.475, 8.445], [2.601, 0.225, 3.662], [1.334, 4.477, 9.979], [0.263, 9.084, 0.618], [9.845, 3.742, 3.55], [2.538, 2.263, 10.664], [1.074, 11.186, 5.646]], "N": [[11.177, 4.353, 9.572], [1.614, 3.003, 9.9], [8.898, 9.602, 3.859], [6.706, 4.71, 8.491]], "O": [[6.836, 10.938, 5.249], [3.272, 7.779, 8.857], [8.544, 9.766, 1.177], [4.762, 11.143, 9.884], [2.119, 1.146, 0.124], [10.942, 9.089, 1.882], [5.158, 6.073, 7.178], [3.004, 6.274, 2.694], [8.571, 4.811, 10.452], [2.451, 8.513, 6.445], [2.165, 10.602, 4.846], [11.01, 8.286, 10.881], [6.123, 10.104, 0.122], [8.145, 5.836, 6.193], [9.35, 4.909, 4.06], [7.705, 2.427, 9.633], [7.638, 0.991, 0.927], [6.579, 10.518, 2.723], [9.513, 0.383, 7.5], [3.449, 3.751, 3.677], [2.039, 5.55, 10.27], [1.763, 5.51, 4.734], [0.732, 7.913, 8.325], [3.553, 1.134, 3.88], [4.758, 5.609, 9.526], [3.826, 2.73, 10.784], [4.768, 3.942, 6.225], [9.203, 4.353, 7.986], [9.621, 7.431, 4.632], [6.257, 3.728, 11.196], [4.362, 10.39, 6.172], [10.832, 5.718, 6.162], [11.016, 3.22, 4.116], [1.328, 9.893, 0.328], [0.97, 1.231, 5.304], [2.055, 6.007, 7.237], [1.999, 11.165, 2.521], [0.387, 10.454, 6.529], [4.865, 2.422, 1.864], [7.343, 3.344, 6.241], [10.122, 2.338, 6.422], [10.077, 9.432, 8.685], [1.177, 3.616, 6.381], [5.466, 6.897, 2.433], [10.048, 0.29, 2.436], [5.567, 1.406, 6.745], [6.57, 8.436, 4.53], [9.763, 1.73, 11.196], [3.812, 7.338, 0.349], [4.439, 5.945, 4.899], [6.414, 10.301, 7.773], [3.859, 10.528, 0.834], [8.001, 11.157, 9.866], [3.854, 8.657, 4.201], [4.289, 4.858, 1.098], [5.721, 2.483, 4.327], [9.4, 9.181, 6.212], [10.877, 1.937, 8.674], [9.258, 3.111, 2.528], [9.807, 6.75, 9.17]], "Si": [[9.729, 5.137, 9.333], [9.491, 5.966, 5.27], [7.824, 4.579, 7.192], [4.808, 3.45, 0.577], [4.404, 2.463, 3.401], [9.67, 9.97, 2.372], [7.2, 10.638, 1.244], [10.134, 10.165, 7.25], [3.31, 9.421, 5.466], [2.18, 7.57, 7.746], [4.205, 6.408, 1.566], [0.182, 2.641, 5.546], [3.126, 5.308, 3.95], [5.871, 2.759, 5.92], [7.202, 9.854, 4.102], [2.309, 11.02, 0.912], [7.262, 3.974, 9.968], [5.816, 11.047, 6.5], [1.119, 5.232, 6.186], [10.727, 8.076, 9.303], [8.36, 1.286, 10.569]]}}, "notes_on_the_results": {"known_limit": "Over the 6 cells of amorphous Si₅₉B₃₂Al₉ oxynitride with 6% N, 7 of the 69 B atoms have only two neighbours. The learned potential's fast quench often leaves such atoms, so boron's coordination here, and the properties that depend on it, needn't be a real glass's."}, "run_times": ["melt and quench on the learned potential PET-MAD-S 1.6 (with VASP's single points, to correct its pressure), 6 runs (96 to 101 atoms): 6,522 to 7,280 s each on 4 vCPUs (AMD EPYC).", "r²SCAN+rVV10 relaxation in VASP, 6 runs (96 to 101 atoms): 313 to 980 s each on 16 vCPUs (AMD EPYC, Intel Xeon).", "r²SCAN response to a field in VASP, 4 runs (96 to 101 atoms): 774 to 1,510 s each on 16 vCPUs (AMD EPYC, Intel Xeon).", "r²SCAN response to a field in VASP (again, by damped steps, as the Born charges had missed their sum rule), 2 runs (96 to 99 atoms): 952 to 3,170 s each on 16 vCPUs (AMD EPYC, Intel Xeon).", "r²SCAN+rVV10 force constants in VASP, 4 runs (96 to 101 atoms): 560 to 815 s each on 16 vCPUs (AMD EPYC).", "r²SCAN+rVV10 elastic constants in VASP, 6 runs (96 to 101 atoms): 659 to 954 s each on 16 vCPUs (AMD EPYC, Intel Xeon).", "HSE06 levels in VASP, 4 runs (96 to 101 atoms): 88 to 430 s each on 16 vCPUs (AMD EPYC, Intel Xeon).", "r²SCAN optical spectrum in VASP, 4 runs (96 to 101 atoms): 338 to 856 s each on 16 vCPUs (AMD EPYC, Intel Xeon)."]}